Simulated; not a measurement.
{"formula": "Cs3Rb2NaAs2", "space_group": "P3m1", "property": "spin–orbit splittings at the band edges", "method": {"name": "r²SCAN with spin–orbit coupling", "program": "dft", "known_error": "In our tests on 11 semiconductors with no atom heavier than tellurium, r²SCAN's split-off energies were typically 5% under the measured ones (in Carrier and Wei, arXiv:cond-mat/0403409), while its gaps are usually too narrow, and its spin splittings have had only one test against measurement (Sakano et al., arXiv:1205.3005)."}, "notes": ["The bands, and so the gap, were made self-consistent with spin–orbit coupling, with no atom moved."], "caution": "The crystal's structure or ground state is in some doubt; see the notes after the results.", "structure": {"cell": {"a": 6.05, "c": 10.755}, "sites": [["Cs", "1a", 0, 0, 0], ["Cs", "1a", 0, 0, 0.3381], ["Cs", "1b", "1/3", "2/3", 0.5187], ["Rb", "1c", "2/3", "1/3", 0.1492], ["Rb", "1c", "2/3", "1/3", 0.7028], ["Na", "1b", "1/3", "2/3", 0.8734], ["As", "1a", 0, 0, 0.6762], ["As", "1b", "1/3", "2/3", 0.1512]], "relaxed_in": "r²SCAN+rVV10", "starting_structure": "a calculated one from the Open Quantum Materials Database"}, "values": {"r²SCAN_gap_without_the_coupling_eV": 0.22, "r²SCAN_gap_with_the_coupling_eV": 0.19, "valence_top_at": "H", "conduction_bottom_at": "Γ", "valence_spin_splitting_meV": 62, "conduction_spin_splitting_meV": 0, "conduction_spin_splitting_coefficient_α_eV_Å": "under 0.05"}, "ground_state": {"method": "r²SCAN+rVV10", "program": "dft", "energy_above_hull_meV_per_atom": 63, "magnetic_order": "none"}, "notes_on_the_results": {"notes": ["Without the coupling, neither edge is a threefold level that lies clear of the other bands, so no split-off energy is given.", "Spins at the valence edge: the band's two branches lie 62 meV apart, with their spins along [0 0 1]. The edge is a valley away from the k-points at which time reversal makes them meet, so it has no linear coefficient. Of such points the band comes nearest to the edge at M, 41 meV lower, near which its branches part by 2αk, with α of 0.09 eV Å along [0 1 0] and next to nothing across it.", "Spins at the conduction edge: the band's two branches lie within 1 meV of each other. Near Γ they have no splitting that is linear in k, or one with a coefficient under 0.05 eV Å. The fit gives about 0.016, which is too small to be resolved here.", "The remaining notes are on the crystal's structure and ground state.", "In r²SCAN+rVV10, a gap as narrow as this crystal's is often half the real one, or less."]}, "run_times": {"this_property": ["r²SCAN single point, 2 runs (8 atoms): 12 s (36 k-points) and 20 s (144 k-points) on 4 vCPUs (Intel Xeon).", "r²SCAN single point with band energies, 2 runs (8 atoms, 75 k-points): 27 s (bands at 35 k-points) and 30 s (bands at 69 k-points) on 4 vCPUs (Intel Xeon).", "r²SCAN+SOC single point with band energies (8 atoms, 75 k-points, with a search for the band edges over many further k-points): 36 s on 16 vCPUs (Intel Xeon).", "Together these used 16 vCPU-minutes."]}}